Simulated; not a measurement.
{"formula": "CaMgCuGa", "space_group": "C2/m", "property": "electric field gradients and quadrupole couplings", "method": {"name": "r²SCAN", "program": "dft", "known_error": "In our tests on 74 crystals, 83 quadrupole couplings of various elements lay typically 10% from the measured ones, and within 25% four times in five, though small ones can be far off."}, "notes": ["The gradients are for atoms at rest. Vzz is the tensor's principal value of largest size. A coupling is the size of eQVzz/h, for the isotope's tabulated quadrupole moment Q (Stone, IAEA, INDC(NDS)-0833, 2021)."], "caution": "Some of these results are doubtful; see the notes after them.", "structure": {"cell": {"a": 12.474, "b": 4.393, "c": 6.08, "beta": 94.03}, "sites": [["Ca", "4i", 0.0788, 0, 0.2781], ["Mg", "4i", 0.2151, 0, 0.8166], ["Cu", "4i", 0.3055, 0, 0.436], ["Ga", "4i", 0.4116, 0, 0.1032]], "relaxed_in": "r²SCAN", "starting_structure": "a calculated one from the Open Quantum Materials Database"}, "values": {"sites": {"Ca": {"Vzz_1e21_V_per_m2": 2.72, "asymmetry": 0.41, "isotope": "43Ca", "quadrupole_coupling_size_MHz": 2.68, "highest_NQR_line_MHz": 0.564}, "Mg": {"Vzz_1e21_V_per_m2": 0.69, "asymmetry": 0.32, "isotope": "25Mg", "quadrupole_coupling_size_MHz": 3.3, "highest_NQR_line_MHz": 0.971}, "Cu": {"Vzz_1e21_V_per_m2": 5.29, "asymmetry": 0.08, "Vzz_axis": "at 78° to its shortest bond (to Ga)", "isotope": "63Cu", "quadrupole_coupling_size_MHz": 28.1, "highest_NQR_line_MHz": 14.1}, "Ga": {"Vzz_1e21_V_per_m2": 3.56, "asymmetry": 0.15, "isotope": "69Ga", "quadrupole_coupling_size_MHz": 14.7, "highest_NQR_line_MHz": 7.4}}}, "ground_state": {"method": "r²SCAN", "program": "dft", "energy_above_hull_meV_per_atom": 97, "magnetic_order": "none"}, "notes_on_the_results": {"notes": ["By Löwdin's projections, Cu's d orbitals hold 9.80 electrons, and dxy + dx²−y² − (dxz + dyz)/2 − dz² is −0.02, with z along the axis of Vzz. These counts move charge from anions to cations, so they compare only between sites with like neighbours, and to about 0.03 electron. A positive imbalance makes Vzz more positive, but uneven p orbitals, which aren't counted, often outweigh it.", "At Ca, Mg and Ga, a coarser mesh of k-points may change the gradient by up to a quarter, or by 0.04 × 10²¹ V/m² where it is small."]}, "run_times": {"this_property": ["r²SCAN single point with electric field gradients, 2 runs (8 atoms): 14 s (1,200 k-points) and 38 s (2,400 k-points) on 16 vCPUs (Intel Xeon).", "r²SCAN single point (8 atoms, 576 k-points): 20 s on 16 vCPUs (Intel Xeon).", "Together these used 19 vCPU-minutes."]}}